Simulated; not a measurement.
{"formula": "Ta0.5Y0.5B2", "space_group": "P6/mmm", "property": "random alloy", "of": {"alloy": "Ta1-xYxB2", "x": 0.5}, "method": {"name": "r²SCAN on a special quasirandom cell of 60 atoms, at 0 K and without the entropy of mixing", "program": "The DFT code, and icet 4.0 for the arrangement", "known_error": "We have no test on such alloys, and in our tests on eight alloys of two metals, the mixing energy missed the measured or fitted one by 17 meV per atom on average, and by 48 in Cu–Au."}, "notes": ["Neither end member was found to have moments, and the cell was calculated without spin.", "The distances are means over each shared site's 12 nearest atoms."], "caution": "Some of these results are doubtful; see the notes after them.", "structure": {"cell": {"a": 3.164, "c": 3.577}, "sites": [[{"Ta": 0.5, "Y": 0.5}, "1a", 0, 0, 0], ["B", "2d", "1/3", "2/3", 0.5]], "relaxed_in": "r²SCAN", "starting_structure": "one between the relaxed TaB2 and YB2, both begun in the structure of TaB2, which is a measured one from the Crystallography Open Database"}, "values": {"mixing_energy_meV_per_atom": -59.2, "interaction_parameter_eV_per_shared_site": -0.711, "formation_energy_eV_per_atom": -0.714, "density_g_per_cm3": 8.38, "volume_Å3_per_atom": 10.34, "volume_above_vegards_law_percent": -2.1, "mean_nearest_neighbour_distances_Å": {"Ta–B": 2.53, "Y–B": 2.58}}, "ground_state": {"method": "r²SCAN", "program": "dft", "energy_above_hull_meV_per_atom": 75}, "notes_on_the_results": {"notes": ["Among measured and predicted phases the hull is of YTaB4 (P6/mmm), and lies 134 meV per atom below the end members in this structure, from which the mixing energy is taken.", "The mixing energy takes the end members on the cell's own k-points, and would be −59.3 meV per atom with them on their usual meshes. In our tests on small cells of metals, the k-points left errors of up to 4 meV per atom in the mixing energy.", "The structure is the supercell's average, in TaB2's symmetry, and the atoms lie up to 0.12 Å from its sites. A learned potential took the relaxation's first steps, and DFT finished it.", "The formation energy is relative to bcc Ta, hcp Y (ferromagnetic in r²SCAN, unlike the real metal; the moments lower it by about 40 meV per atom) and α-rhombohedral B.", "The crystal lies 75 meV per atom above another structure of this formula, one from OQMD in space group P6/mmm. That structure has a formation energy of −0.789 eV per atom and 10.3 Å³ per atom, and is listed with 6 atoms in its primitive cell. On its own mesh of k-points, that structure's gap is zero in r²SCAN."]}, "run_times": {"this_property": ["r²SCAN single point, 9 runs (3 atoms): from 3 s (448 k-points, spin-polarised) to 25 s (3,600 k-points) on 4 vCPUs, summing to 60 s.", "r²SCAN single point, 2 runs: 12 s (3 atoms, 3,600 k-points) and 2.5 min (60 atoms, 180 k-points) on 16 vCPUs (AMD EPYC).", "r²SCAN relaxation, 3 runs (3 atoms): from 4 s (1,584 k-points, 5 steps) to 13 s (6,800 k-points, 4 steps) on 4 vCPUs, summing to 25 s.", "r²SCAN relaxation (3 atoms, 8,820 k-points, 6 steps): 3 s on one H100 GPU.", "r²SCAN relaxation (60 atoms, 4×4×4 k-mesh, 5 steps): 1.7 min on 16 vCPUs (AMD EPYC).", "r²SCAN single point with band energies, 2 runs (3 atoms): 5 s (2,028 k-points, bands at 540 k-points) and 7 s (1,440 k-points, bands at 414 k-points) on 4 vCPUs.", "r²SCAN single point with density of states (3 atoms, 6,137 k-points): 4 s on 4 vCPUs (AMD EPYC 9R05).", "r²SCAN+SOC single point with density of states (3 atoms, 6,137 k-points): 3 s on one H100 GPU.", "The learned potential PET-MAD, first guess at the structure, which DFT may not use (3 atoms): 9 s on 4 vCPUs (Intel Xeon).", "The learned potential PET-MAD, relaxations of the shaken end members, with the choice of their supercell (60 atoms): 20 s on 4 vCPUs (Intel Xeon).", "icet and the learned potential PET-MAD, search for a special quasirandom structure, and its relaxation to start DFT from (60 atoms): 23 s on 4 vCPUs (Intel Xeon).", "Together these used 80 vCPU-minutes and 6 s of an H100.", "Of these, the runs added for a random alloy's supercell (methods run: r²SCAN, a learned potential) used 79 vCPU-minutes and 3 s of an H100.", "A calculation may also rest on runs that weren't added for it.", "Its runs, timed or not, include those on its pure end members."]}}